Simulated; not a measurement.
{"formula": "SrNi(PO4)2", "space_group": "C2/m", "property": "orbital make-up of the electronic states", "method": {"name": "r²SCAN+U (U = 2.4 eV on Ni), with Löwdin's projections of the states", "program": "our DFT code", "known_error": "In our tests on eleven compounds of Cr to Ni, VASP's U, which acts on other orbitals than our DFT code's, gave the d states 1 to 9 points more of the valence edge, in one made the lowest empty state another band's, and moved the d states' centre up by up to 0.4 eV and the anion's p down by up to 0.6 in the five where those were compared, while another choice of orbitals often changes a share by 10 to 60% of itself."}, "notes": ["Our DFT code projects the states on free atoms' orbitals, made orthogonal by Löwdin's method, and our own script averages over energy, so counts and shares are approximate.", "A shell's centre is the mean energy of the middle 80% of its filled states, over all its element's atoms, and its marks are the means around their 10% and 90% points. Its count includes its share of the bonds, so a formally empty shell has one too.", "What a shell has below the lowest energy that is counted, as in the 2s bands of N, O and F, is left out, so its count can be short.", "Energies are from the valence-band top, and states are counted down to −12 eV. A shell may have gaps between its marks, so its centre is a mean and needn't be a level. Weight in a distant band can pull a mark far out, and the centre too.", "The U lowers the filled states of the shell that it acts on and raises the empty ones, so these figures depend on its size.", "The shares of the highest filled and the lowest empty state are means over any states that are degenerate with them. Those within 0.3 eV can differ, since a flatter band nearby can outweigh that state.", "The rest of the states lies in shells that aren't named, such as most elements' outer s, or in no orbital, as between the atoms. Most metals' empty p shells aren't projected on, so their neighbours' counts and shares take in part of that weight.", "The empty d shell of Sr is projected on for the shares, and not for the counts.", "The d shell of Sr is wide enough to take in part of the neighbours' states, so its weight in the filled states can be too high.", "The remaining notes are on the crystal's structure and ground state.", "In a compound of low-spin Fe, Co or Ni without moments, the gap in r²SCAN+U can be too wide as well as too narrow."], "values": {"filled_shells": {"Ni 3d": {"electrons_per_atom": 7.9, "centre_eV": -4.2, "lower_mark_eV": -6.4, "upper_mark_eV": -1.8}, "P 3p": {"electrons_per_atom": 1.0, "centre_eV": -5.06, "lower_mark_eV": -6.9, "upper_mark_eV": -2.5}, "O 2p": {"electrons_per_atom": 5.0, "centre_eV": -2.95, "lower_mark_eV": -6.8, "upper_mark_eV": -0.6}}, "shares_within_0.3_eV_of_the_valence_band_top_percent": {"O 2p": 93, "Ni 3d": 5, "P 3p": 1, "the rest": 1}, "shares_within_0.3_eV_of_the_conduction_band_bottom_percent": {"Ni 3d": 49, "O 2p": 42, "P 3p": 2, "Sr 4d": 1, "the rest": 7}, "shares_of_the_highest_filled_state_percent": {"O 2p": 87, "Ni 3d": 10, "P 3p": 1, "the rest": 2}, "shares_of_the_lowest_empty_state_percent": {"Ni 3d": 51, "O 2p": 39, "P 3p": 2, "Sr 4d": 2, "the rest": 7}}, "structure": {"cell": {"a": 7.732, "b": 5.091, "c": 7.264, "beta": 94.49}, "sites": [["Sr", "2a", 0, 0, 0], ["Ni", "2c", 0, 0, 0.5], ["P", "4i", 0.3699, 0, 0.6989], ["O", "4i", 0.2366, 0, 0.5337], ["O", "4i", 0.3111, 0, 0.8927], ["O", "8j", 0.0118, 0.2512, 0.3124]], "relaxed_in": "r²SCAN+U (U = 2.4 eV on Ni)", "starting_structure": "a calculated one from the Alexandria database"}, "ground_state": {"method": "r²SCAN+U", "program": "our DFT code", "energy_above_hull_meV_per_atom": 136, "magnetic_order": "none"}, "run_times": {"this_property": ["Our DFT code, r²SCAN+U single point with density of states, 2 runs (12 atoms, 196 k-points, 1,352-point k-mesh for the density of states): 19 to 25 s each on 16 vCPUs (AMD EPYC).", "Of these, the runs added for the analysis of the shells (methods run: r²SCAN+U) used 6.7 vCPU-minutes.", "Of these, the runs added for the analysis of the band edges (methods run: r²SCAN+U) used 5.1 vCPU-minutes.", "A calculation may also rest on runs that weren't added for it."]}}